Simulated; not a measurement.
{"formula": "YInSn2Br8", "space_group": "P2/m", "property": "effective masses", "method": {"name": "r²SCAN+rVV10 without spin–orbit coupling or phonons, as the bare bands' conductivity masses, averaged over each edge's carriers at 300 K", "program": "The DFT code and BoltzTraP2 26.3.1", "known_error": "In our tests against HSE06 with spin–orbit coupling, r²SCAN's mean masses were 8% off for the electrons of 12 semiconductors and 13% off for the holes of nine, which were mostly too light."}, "notes": ["A carrier's mass is the harmonic mean over directions.", "The distance to the next band is the least at one k-point, among the states within 0.1 eV of the edge.", "Spin–orbit coupling on its heavy atoms can change the masses markedly.", "Coordinates of k are in the reciprocal axes of the conventional cell.", "The remaining notes are on the crystal's structure and ground state.", "The gap of a halide in r²SCAN+rVV10 is typically 25 to 35% too narrow, by our tests."], "structure": {"cell": {"a": 6.69, "b": 8.881, "c": 7.076, "beta": 91.15}, "sites": [["Y", "1a", 0, 0, 0], ["In", "1b", 0, 0.5, 0], ["Sn", "2l", 0.5, 0.2516, 0.5], ["Br", "2m", 0.226, 0, 0.6695], ["Br", "2n", 0.2628, 0.5, 0.6288], ["Br", "4o", 0.2541, 0.2227, 0.147]], "relaxed_in": "r²SCAN+rVV10", "starting_structure": "a calculated one from the Alexandria database"}, "values": {"electron_mass_mₑ": 0.9, "electron_masses_by_direction_mₑ": {"along b": 0.39, "at 5° from c": 1.7, "at 5° from the normal to the bc plane": 6.3}, "electron_density_of_states_mass_mₑ": 2.6, "effective_density_of_conduction_states_at_300_K_per_cm3": 1e+20, "conduction_bottom_at": "near k = (0.25, 0, 0)", "distance_to_the_next_conduction_band_eV": 0.16, "hole_mass_mₑ": 0.83, "hole_masses_by_direction_mₑ": {"along b": 0.42, "at 6° from [101]": 1.1, "at 9° from [10−1]": 3.1}, "hole_density_of_states_mass_mₑ": 1.5, "effective_density_of_valence_states_at_300_K_per_cm3": 4.7e+19, "valence_top_at": "near k = (0.12, 0.5, −0.12)", "distance_to_the_next_valence_band_eV": 0.85}, "ground_state": {"method": "r²SCAN+rVV10", "program": "dft", "energy_above_hull_meV_per_atom": 66, "magnetic_order": "none"}, "run_times": {"this_property": ["r²SCAN+rVV10 single point with band energies, 6 runs (12 atoms, 24 k-points): from 9 s (bands at 40 k-points) to 26 s (bands at 320 k-points) on 16 vCPUs (Intel Xeon), summing to 2.1 min.", "r²SCAN+rVV10 single point with band energies (12 atoms, 24 k-points, bands at 2 k-points): 7 s on 4 vCPUs (Intel Xeon).", "BoltzTraP2, band interpolation and Boltzmann transport (12 atoms, 3 bands, 786 irreducible k-points): 22 s on 4 vCPUs (AMD EPYC).", "Together these used 35 vCPU-minutes."]}}